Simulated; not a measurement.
{"formula": "Y3Ni8Pd", "space_group": "R3m", "property": "Bader charges", "method": {"name": "r²SCAN, with Bader's analysis of the density", "program": "our DFT code", "known_error": "In our tests on over 100 crystals, our DFT code's and VASP's mean charges of an element differed by 0.01 e in the median, and by about 0.3 e at most, in perchlorates, where our DFT code's match a calculation with all the electrons."}, "notes": ["Sites are numbered by element in the order of the structure's list, and are given only where an element's atoms differ by 0.05 e or more.", "A Bader charge is not an oxidation state: in a salt it's usually smaller, and in an alloy it also counts how the atoms share the space.", "Our own script averages the atoms' charges, and gives any maximum of the density on a bond between two like atoms of a non-metal or metalloid to those atoms.", "Electrons between the atoms, as in an electride, count as an atom's unless the density has a maximum there."], "caution": "The crystal's structure or ground state is in some doubt; see the notes after the results.", "structure": {"cell": {"a": 4.947, "c": 24.354}, "sites": [["Y", "3a", 0, 0, 0], ["Y", "3a", 0, 0, 0.1308], ["Y", "3a", 0, 0, 0.5189], ["Ni", "3a", 0, 0, 0.3201], ["Ni", "3a", 0, 0, 0.82], ["Ni", "9b", 0.1676, 0.8324, 0.4026], ["Ni", "9b", 0.1687, 0.8313, 0.9037], ["Pd", "3a", 0, 0, 0.6381]], "relaxed_in": "r²SCAN", "starting_structure": "a calculated one from the Alexandria database"}, "values": {"mean_charges_e": {"Y": 1.57, "Ni": -0.51, "Pd": -0.63}, "charges_of_unlike_sites_e": {"Y1": 1.64, "Y2": 1.54, "Y3": 1.54, "Ni1": -0.31, "Ni2": -0.66, "Ni3": -0.54, "Ni4": -0.5}, "mean_basin_volumes_Å3": {"Y": 13.9, "Ni": 14.0, "Pd": 18.4}}, "ground_state": {"method": "r²SCAN", "program": "our DFT code", "energy_above_hull_meV_per_atom": 55, "magnetic_order": "ferromagnetic"}, "notes_on_the_results": {"notes": ["The remaining notes are on the crystal's structure and ground state.", "DFT often gives a metal weak moments that the real one lacks, so this one's may not be real."]}, "run_times": {"this_property": ["Our DFT code, r²SCAN single point with Bader charges (12 atoms, 500 k-points, spin-polarised): 1.8 min on 16 vCPUs (Intel Xeon)."]}}